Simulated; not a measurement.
{"formula": "Zr2CoRu", "space_group": "Fm-3m", "property": "optical response and colour of a metal", "method": {"name": "r²SCAN", "program": "dft", "known_error": "In our tests on 21 metals, its reflectance near 633 nm missed the measured one by 4 percentage points in the median, but by 19 to 28 in copper, TiN and AuAl₂, and in an earlier test by 38 in VN."}, "notes": ["The spectrum is that of independent particles, without local fields or spin–orbit coupling. The free electrons' damping isn't calculated, but taken as 0.1 eV. The transitions between bands are smeared by 0.1 eV, and their lifetimes, which would smooth peaks and dips, are left out.", "A reflectance is a flat surface's at normal incidence, and the colour is that of its mirror reflection in daylight. They and ε are means over polarisations. The film is free-standing and has that mean ε, and the sunlight is AM1.5G. The sphere is far smaller than the wavelength, and a value for a range is a mean over photon energy. The dip is the lowest clear local minimum from 390 to 750 nm, and its place is only rough.", "These are the figures of the magnetic order that is given, and can change much with that order. The plasma energy and colour can be far off if the moments are false.", "The lowest plasmon is taken as the first energy at which ε₁ rises through zero with an ε₂ under 2, or under 5 if that zero is sharp. The strongest peak of energy loss can lie far higher. Over 8 eV ε₁ often grazes zero, so the plasmon can be many eV wide, and another zero could have counted. Its energy hasn't been tested against measurement.", "The remaining notes are on the crystal's structure and ground state.", "r²SCAN puts the magnetic metals Cr, Fe and Co too low in energy beside many of their compounds, so one that has been made can seem unstable, most of all where that element is among its competing phases.", "r²SCAN can give a metal moments that are too large, or that the real one lacks, and can choose the wrong order."], "values": {"unscreened_plasma_energy_of_free_electrons_eV": 4.26, "lowest_plasmon_eV": 13.45, "interband_onset_eV": null, "reflectance_percent": {"450 nm": 52, "550 nm": 48, "633 nm": 47, "650 nm": 47}, "permittivity_at_633_nm": {"ε1": 9.3, "ε2": 18}, "dip_in_reflectance": {"wavelength_nm": 720, "reflectance_percent": 46}, "interband_ε2": {"0.5 eV": 39, "0.75 eV": 24, "1 eV": 25, "1.25 eV": 20, "1.5 eV": 17, "2 eV": 17, "3 eV": 20, "5 eV": 13}, "colour_CIELAB": {"L*": 75, "a*": -1, "b*": -3, "C*": 3}, "sunlight_absorbed_by_an_opaque_piece_percent": 47, "daylight_through_a_10_nm_film_percent": 22, "absorption_of_a_small_sphere_in_water_um2_per_um3": {"400 to 700 nm": 9.7, "700 to 1350 nm": 6.2}, "mean_interband_ε2_from_800_to_2500_nm": 23}, "structure": {"cell": {"a": 6.481}, "sites": [["Zr", "8c", 0.25, 0.25, 0.25], ["Co", "4a", 0, 0, 0], ["Ru", "4b", 0.5, 0.5, 0.5]], "relaxed_in": "r²SCAN", "starting_structure": "a calculated one from the Alexandria database"}, "ground_state": {"method": "r²SCAN", "program": "dft", "energy_above_hull_meV_per_atom": 25, "magnetic_order": "ferromagnetic"}, "notes_on_the_results": {"notes": ["The mean ε₁ first rises through zero at 1.19 eV, but with an ε₂ of 22 that is too damped to count as a plasmon. The lowest zero that is sharp, or has little loss, is the plasmon at 13.45 eV.", "Up to 8 eV, the mean ε₂ of the transitions between bands has a local peak of 22 at 2.7 eV. It is already over 1 at 0.3 eV, the lowest energy that is looked at, so no onset is given. A clear window, in which it stays under 1 just above the plasmon, is looked for only where the plasmon lies under 5 eV.", "The absorption of a small sphere of it in water has no strong, clear peak between 0.5 and 5 eV, but rises to 39 μm² per μm³ by 5 eV. The sphere's plasmon needs ε₁ near −3.5 and a small ε₂."]}, "run_times": {"this_property": ["r²SCAN single point with independent-particle optics (4 atoms, 15×15×15 k-mesh, 71 bands, k·p interpolation between the k-points, spin-polarised): 1.7 min on 4 vCPUs (Intel Xeon)."]}}